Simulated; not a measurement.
{"formula": "AuAlS2", "space_group": "Cmme", "property": "refractive index and optical absorption", "method": {"name": "r²SCAN+rVV10 by independent particles, moved to HSE06's gap, without excitons, local fields, phonons or spin–orbit coupling", "program": "dft", "known_error": "In our tests on 54 crystals with direct gaps over 1.2 eV, it missed the refractive index measured below the gap by 3% on average, while Abbe numbers were about a quarter too high, and absorption near the edge was often only half the measured."}, "notes": ["Local fields would lower the index and the absorption most for light polarised perpendicular to its layers. In our tests on four layered semiconductors, that index less the one within the layers was 0.2 to 0.6 too high, so a large birefringence may be half the real one, and a small one many times too small or of the wrong sign. If p, d or f levels of Au form a band edge, spin–orbit coupling mixes them, which can brighten a weak or forbidden transition, though not one that parity forbids, and can shrink the spread between polarisations.", "The onsets share the error of HSE06's gap. In our tests on 150 semiconductors to which it gave 1 to 4 eV, HSE06 missed the measured gap by 0.3 eV on average, and was up to about 1 eV too narrow in ionic ones.", "Coordinates of k are in the reciprocal axes of the conventional cell.", "The remaining notes are on the crystal's structure and ground state.", "The gap in r²SCAN+rVV10 is typically 20 to 30% too narrow, by our tests."], "caution": "Some of these results are doubtful; see the notes after them.", "structure": {"cell": {"a": 6.013, "b": 14.176, "c": 4.238}, "sites": [["Au", "4g", 0, 0.25, 0.1699], ["Al", "4a", 0.25, 0, 0], ["S", "8m", 0, 0.0903, 0.2632]], "relaxed_in": "r²SCAN+rVV10", "starting_structure": "a calculated one from the Alexandria database"}, "values": {"refractive_index_at_long_wavelengths": 2.4, "electronic_permittivity": 5.74, "refractive_index_at_589_nm": 2.53, "refractive_index_at_589_nm_by_polarisation": {"along a": 2.47, "along b": 2.79, "along c": 2.3}, "birefringence_at_long_wavelengths": 0.438, "birefringence_at_589_nm": 0.49, "abbe_number": 14, "onset_of_direct_absorption_at_1_per_μm_eV": 3.31, "onset_above_band_gap_eV": 0.25, "onset_of_direct_absorption_at_10_per_μm_eV": 3.68, "direct_absorption_at_589_nm_per_μm": 0, "efficiency_of_an_ideal_solar_cell_0.5_μm_thick_by_direct_absorption_percent": 2.1}, "ground_state": {"method": "r²SCAN+rVV10", "program": "dft", "energy_above_hull_meV_per_atom": 134, "magnetic_order": "none"}, "notes_on_the_results": {"notes": ["Every transition is moved up by 0.60 eV, which makes the least direct gap 3.10 eV, as in HSE06. The band gap in HSE06 is 3.06 eV, and without phonons nothing is absorbed between the two.", "The transition across r²SCAN+rVV10's least direct gap, at the zone-boundary point k = (0, 1, 0), is forbidden or nearly so: its Kane energy 2|p|²/m is under 0.01 eV. The first transition at that point whose mean Kane energy is 1 eV or more lies 0.30 eV higher.", "Some polarisation reaches 1 per μm at 3.27 eV, and at 3.56 eV all of them do, a spread of 0.29 eV. By axis, it is first reached at 3.32 eV along a, 3.56 eV along b and 3.27 eV along c.", "Up to 10 eV, the mean ε₂, smoothed by 0.1 eV, has peaks of 5.8 at 4.3 eV and 8.1 at 6.5 eV.", "Sunlight (AM1.5G) offers 1.5 mA/cm² above the band gap of 3.06 eV, of which a film 500 nm thick on a mirror, with no reflection at its front, absorbs 0.8. With only the radiative loss of a perfect absorber with that gap, a film's efficiency would be 2.1%.", "Spin–orbit coupling, which is left out, narrows the least direct gap by 0.10 eV, and may move the onsets by as much.", "The remaining notes are on the crystal's structure and ground state.", "The crystal's relaxation moved far from the starting structure.", "The crystal lies 134 meV per atom above another structure of this formula, one from OQMD in space group R-3m."]}, "run_times": {"this_property": ["HSE06 single point with band energies (8 atoms, 48 k-points, bands at 4 k-points): 19 s on 16 vCPUs (Intel Xeon).", "r²SCAN+rVV10 single point with independent-particle optics (8 atoms, 96 k-points, 48-point k-mesh for the optics, 69 bands, k·p interpolation between the k-points): 58 s on 4 vCPUs (Intel Xeon).", "r²SCAN+rVV10 single point with independent-particle optics (8 atoms, 96 k-points, 1 k-point for the optics, 14 empty bands): 22 s on 4 vCPUs (Intel Xeon).", "Together these used 10 vCPU-minutes."]}}